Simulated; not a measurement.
{"formula": "LiAgPu2Se4", "space_group": "P2/m", "property": "magnetic ground state among collinear orders", "method": {"name": "r²SCAN", "program": "dft", "known_error": "On compounds of Ce, Yb and the actinides in our tests, it told rightly whether a magnet has a net moment or is an antiferromagnet in 29 of 41, and gave moments to 30 of 43 that have no magnetic order."}, "notes": ["The moments are spins alone, and a site's is that within a sphere whose radius is about 0.4 of its atom's shortest bond.", "A label such as Pu1 counts that element's sites, in the structure's order.", "The values with spin–orbit coupling rest on a further run, with no atom moved and the spins started along c. All the others leave it out. A small change in an actinide's spin doesn't show that the coupling matters little.", "A partly filled 5f shell has several states in r²SCAN, and a calculation can end in one that is up to 0.1 eV per atom above the lowest, with another gap and another ranking of the magnetic orders.", "The moments on plutonium are the spins alone, without the orbital moment, which opposes the spin and is usually as large or larger. The real moments on plutonium, and their order, may be quite different, or they may vanish. With five 5f electrons plutonium's real moment is about 1 μB at most, and with six it is zero, so a larger spin here doesn't mean a larger real moment.", "r²SCAN puts the filled 5f levels of plutonium too high and the empty ones too low, so the real gap may be much wider than r²SCAN's.", "The ground state's two gaps alone don't show whether spin–orbit coupling has inverted the bands."], "caution": "Some of these results are doubtful; see the notes after them.", "structure": {"cell": {"a": 6.832, "b": 4.239, "c": 7.31, "beta": 111.07}, "sites": [["Li", "1a", 0, 0, 0], ["Ag", "1f", 0, 0.5, 0.5], ["Pu", "1e", 0.5, 0.5, 0], ["Pu", "1g", 0.5, 0, 0.5], ["Se", "2m", 0.2462, 0, 0.7524], ["Se", "2n", 0.2484, 0.5, 0.2459]], "relaxed_in": "r²SCAN", "starting_structure": "a calculated one from the Alexandria database"}, "values": {"magnetic_order": "ferromagnetic", "kind_of_order_is_decided_in_this_method": false, "net_moment_μB_per_formula_unit": 10.0, "magnetisation_T": 0.59, "site_moments_μB": {"Pu1": 4.82, "Pu2": 4.86, "Se1": -0.07, "Se2": -0.07}, "with_spin_orbit": {"sizes_of_spin_moments_μB": {"Pu": 4.66}, "net_spin_moment_μB_per_formula_unit": 9.7}, "without_it_on_the_same_k_points": {"sizes_of_spin_moments_μB": {"Pu": 4.84}, "net_spin_moment_μB_per_formula_unit": 10.0}, "list_of_orders": [{"order": "spins opposed in half of the Pu1–Pu2 pairs at 4.23 Å, none of the Pu1–Pu1 pairs at 4.24 Å and half of the Pu1–Pu2 pairs at 6.82 Å", "energy_meV_per_magnetic_atom": -55}, {"order": "spins opposed in half of the Pu1–Pu2 pairs at 4.23 Å, all of the Pu1–Pu1 pairs at 4.24 Å and half of the Pu1–Pu2 pairs at 6.82 Å", "energy_meV_per_magnetic_atom": -8.5}, {"order": "parallel spins", "energy_meV_per_magnetic_atom": 0}, {"order": "spins opposed in all of the Pu1–Pu2 pairs at 4.23 Å, none of the Pu1–Pu1 pairs at 4.24 Å and none of the Pu1–Pu2 pairs at 6.82 Å", "energy_meV_per_magnetic_atom": 28}]}, "ground_state": {"method": "r²SCAN", "program": "dft", "energy_above_hull_meV_per_atom": 14}, "notes_on_the_results": {"notes": ["By their coarse meshes of k-points, the list's energies can be several meV off.", "The magnetic order is undecided, since the states that were compared may fill their orbitals differently. The values are for the one that ends lowest.", "This is the lowest state found from 12 collinear starts. The list's distances and energies, per Pu, are from rougher runs with fewer k-points, on the structure relaxed from parallel spins. With the two compared states relaxed and with the full k-points, the best other state (spins opposed in half of the Pu1–Pu2 pairs at 4.23 Å, all of Pu1–Pu1 at 4.24 Å and half of Pu1–Pu2 at 6.82 Å) lies 21 meV per Pu higher. The list leaves out further states, from +0.4 up.", "The rougher runs and the final ones disagree by far more than their k-points explain, so they probably reached different fillings of the orbitals. So the differences from parallel spins in the list aren't couplings of the spins, and the order is in doubt."]}}